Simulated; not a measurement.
{"formula": "Ca6Zn5Sn", "space_group": "Immm", "property": "Mössbauer parameters", "of": {"nucleus": "119Sn"}, "method": {"name": "r²SCAN", "program": "dft", "known_error": "In our tests its isomer shifts missed 27 measured ones by 0.12 mm/s on average, and its splittings were typically a quarter off, and too large for tin(II)."}, "notes": ["The parameters are for atoms at rest. Velocities are for the γ ray of 23.87 keV. The splitting has the sign of eQVzz, for the excited level's tabulated quadrupole moment Q of −132 mb (Stone, IAEA, INDC(NDS)-0833, 2021).", "The isomer shift is against CaSnO₃ or SnO₂, from the density at the nucleus by a straight line that is fitted to the measured shifts of 27 sites. How well it ranks similar crystals hasn't been tested.", "Spin–orbit coupling is left out, which can move the gradients at and beside Sn. In our tests it moved some heavy elements' by next to nothing, and Bi's in Bi₂Se₃ by over half."], "values": {"sites": {"Sn": {"isomer_shift_mm_per_s": 2.03, "quadrupole_splitting_mm_per_s": 0.46, "Vzz_1e21_V_per_m2": -5.53, "asymmetry": 0.12, "Vzz_axis": "along b"}}}, "structure": {"cell": {"a": 5.181, "b": 7.459, "c": 15.58}, "sites": [["Ca", "4g", 0, 0.2419, 0], ["Ca", "8l", 0, 0.2538, 0.3311], ["Zn", "2b", 0, 0.5, 0.5], ["Zn", "4i", 0, 0, 0.166], ["Zn", "4j", 0.5, 0, 0.3329], ["Sn", "2c", 0.5, 0.5, 0]], "relaxed_in": "r²SCAN", "starting_structure": "a calculated one from the Alexandria database"}, "ground_state": {"method": "r²SCAN", "program": "dft", "energy_above_hull_meV_per_atom": 65, "magnetic_order": "none"}, "notes_on_the_results": {"notes": ["By Löwdin's projections, Sn's valence shell holds 1.49 s and 3.63 p electrons, of which the p orbital along the axis of Vzz holds 1.24 electrons, and the two across it 1.20 each on average. These counts move charge from anions to cations, so they compare only between sites with like neighbours, and to about 0.03 electron. In our tests an imbalance of under 0.2 electron followed the gradient poorly. In a few test crystals an s electron was worth about +3.6 mm/s of shift, and a p electron −0.4."]}, "run_times": {"this_property": ["r²SCAN single point with electric field gradients, 2 runs (12 atoms): 12 s (320 k-points) and 17 s (576 k-points) on 16 vCPUs (AMD EPYC).", "r²SCAN single point (12 atoms, 320 k-points): 18 s on 16 vCPUs (AMD EPYC).", "Together these used 13 vCPU-minutes."]}}